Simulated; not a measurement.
{"formula": "RbBa2Mg2F9", "space_group": "R3m", "property": "electric field gradients and quadrupole couplings", "method": {"name": "r²SCAN", "program": "dft", "known_error": "In our tests on 74 crystals, 83 quadrupole couplings of various elements lay typically 10% from the measured ones, and within 25% four times in five, though small ones can be far off."}, "notes": ["The gradients are for atoms at rest. Vzz is the tensor's principal value of largest size. A coupling is the size of eQVzz/h, for the isotope's tabulated quadrupole moment Q (Stone, IAEA, INDC(NDS)-0833, 2021). A site's number counts its element's sites in the structure's order.", "The remaining notes are on the crystal's structure and ground state.", "The gap of a halide in r²SCAN is typically 25 to 35% too narrow, by our tests."], "structure": {"cell": {"a": 5.774, "c": 20.891}, "sites": [["Rb", "3a", 0, 0, 0], ["Ba", "3a", 0, 0, 0.2129], ["Ba", "3a", 0, 0, 0.4174], ["Mg", "3a", 0, 0, 0.6056], ["Mg", "3a", 0, 0, 0.8226], ["F", "9b", 0.1632, 0.8368, 0.5444], ["F", "9b", 0.164, 0.836, 0.3166], ["F", "9b", 0.1667, 0.8333, 0.7763]], "relaxed_in": "r²SCAN", "starting_structure": "a calculated one, made by putting other elements into a structure from the Materials Project or the Crystallography Open Database and relaxing it with the learned potential PET-OMat"}, "values": {"sites": {"Rb": {"Vzz_1e21_V_per_m2": 0.92, "asymmetry": 0.0, "isotope": "87Rb", "quadrupole_coupling_size_MHz": 2.98, "highest_NQR_line_MHz": 1.49}, "Ba1": {"Vzz_1e21_V_per_m2": -11.9, "asymmetry": 0.0, "isotope": "137Ba", "quadrupole_coupling_size_MHz": 68.1, "highest_NQR_line_MHz": 34.1}, "Ba2": {"Vzz_1e21_V_per_m2": -2.1, "asymmetry": 0.0, "isotope": "137Ba", "quadrupole_coupling_size_MHz": 12.0, "highest_NQR_line_MHz": 5.99}, "Mg1": {"Vzz_1e21_V_per_m2": 0.73, "asymmetry": 0.0, "Vzz_axis": "along c", "isotope": "25Mg", "quadrupole_coupling_size_MHz": 3.51, "highest_NQR_line_MHz": 1.05}, "Mg2": {"Vzz_1e21_V_per_m2": 0.85, "asymmetry": 0.0, "Vzz_axis": "along c", "isotope": "25Mg", "quadrupole_coupling_size_MHz": 4.07, "highest_NQR_line_MHz": 1.22}, "F1": {"Vzz_1e21_V_per_m2": 3.59, "asymmetry": 0.31}, "F2": {"Vzz_1e21_V_per_m2": 2.7, "asymmetry": 0.12}, "F3": {"Vzz_1e21_V_per_m2": -1.64, "asymmetry": 0.09}}}, "ground_state": {"method": "r²SCAN", "program": "dft", "energy_above_hull_meV_per_atom": 11, "magnetic_order": "none"}, "run_times": {"this_property": ["r²SCAN single point with electric field gradients (14 atoms, 196 k-points): 20 s on 4 vCPUs (Intel Xeon)."]}}